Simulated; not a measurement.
{"formula": "FeBr2Cl", "space_group": "Imm2", "property": "refractive index and optical absorption", "method": {"name": "r²SCAN+U+rVV10 by independent particles, moved to HSE06's gap, without excitons, local fields, phonons or spin–orbit coupling", "program": "dft", "known_error": "We have no test on magnets, and in our tests on 54 other crystals with direct gaps over 1.2 eV, it missed the refractive index measured below the gap by 3% on average."}, "notes": ["In a magnet one shift for all transitions is crude, and those within an ion's own shell, which colour many such crystals, are missing. Its magnetic order, with its orbitals, has less symmetry than the given structure, and so adds to any difference between polarisations. Domains, or warmth, would average that part out. Local fields would lower the index and the absorption most for light polarised perpendicular to its chains.", "The onsets share the error of HSE06's gap. In our tests on 44 magnetic insulators of 3d metals, HSE06 missed the measured gap, mostly an edge of absorption, by 0.7 eV on average, and was usually too wide.", "The remaining notes are on the crystal's structure and ground state.", "In our tests on five chlorides and bromides, the gap in r²SCAN with a U was up to 1.5 eV too narrow.", "r²SCAN+U+rVV10 can choose the wrong magnetic order, or give one to a crystal that really has none."], "structure": {"cell": {"a": 3.534, "b": 10.998, "c": 5.562}, "sites": [["Fe", "2a", 0, 0, 0], ["Br", "4d", 0, 0.3445, 0.3983], ["Cl", "2a", 0, 0, 0.3896]], "relaxed_in": "r²SCAN+U+rVV10 (U = 2.5 eV on Fe)", "starting_structure": "a calculated one from the Alexandria database"}, "values": {"refractive_index_at_long_wavelengths": 2.16, "electronic_permittivity": 4.66, "refractive_index_at_589_nm": 2.39, "refractive_index_at_589_nm_by_polarisation": {"along a": 2.57, "along b": 2.31, "along c": 2.29}, "birefringence_at_long_wavelengths": 0.188, "birefringence_at_589_nm": 0.278, "abbe_number": null, "onset_of_direct_absorption_at_1_per_μm_eV": 2.65, "onset_above_band_gap_eV": 0.16, "onset_of_direct_absorption_at_10_per_μm_eV": 2.78, "direct_absorption_at_589_nm_per_μm": 0, "efficiency_of_an_ideal_solar_cell_0.5_μm_thick_by_direct_absorption_percent": 9.6}, "ground_state": {"method": "r²SCAN+U+rVV10", "program": "dft", "energy_above_hull_meV_per_atom": 60, "magnetic_order": "antiferromagnetic"}, "notes_on_the_results": {"notes": ["Every transition is moved up by 0.61 eV, which makes the least direct gap 2.51 eV, as in HSE06. The band gap in HSE06 is 2.49 eV, and without phonons nothing is absorbed between the two.", "The transition across r²SCAN+U+rVV10's least direct gap is forbidden or nearly so: its Kane energy 2|p|²/m is under 0.01 eV. No transition at that point up to 3.0 eV higher has a mean Kane energy of 1 eV.", "The polarisations' onsets lie close together: their spread, from where one reaches 1 per μm to where all do, is 0.07 eV.", "Up to 10 eV, the mean ε₂, smoothed by 0.1 eV, has 5 peaks, of which the lowest in energy and the most prominent are 6.0 at 3.2 eV, 5.0 at 3.8 eV, 2.1 at 5.6 eV and 5.2 at 9.7 eV.", "The mean index rises by 0.3591 from 656 to 486 nm, for an Abbe number of 3.9, which doesn't count, since the crystal absorbs at or near those wavelengths.", "Sunlight (AM1.5G) offers 6.3 mA/cm² above the band gap of 2.49 eV, of which a film 500 nm thick on a mirror, with no reflection at its front, absorbs 4.8. With only the radiative loss of a perfect absorber with that gap, a film's efficiency would be 9.6%."]}, "run_times": {"this_property": ["HSE06 single point with band energies (16 atoms, 18 k-points, bands at 9 k-points, spin-polarised): 1.8 min on 16 vCPUs (Intel Xeon).", "r²SCAN+U+rVV10 single point with independent-particle optics (16 atoms, 144 k-points, 172 bands, k·p interpolation between the k-points, spin-polarised): 4.5 min on 16 vCPUs (Intel Xeon).", "r²SCAN+U+rVV10 single point with independent-particle optics (16 atoms, 144 k-points, 1 k-point for the optics, 49 empty bands, spin-polarised): 5.1 min on 16 vCPUs (Intel Xeon).", "Together these used 3.0 vCPU-hours."]}}